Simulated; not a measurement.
{"formula": "BaCoGe", "space_group": "Cmme", "property": "altermagnetism and spin splitting", "method": {"name": "r²SCAN+rVV10", "program": "dft", "known_error": "Its classing of a given order agreed with a second analysis for all 137 antiferromagnets in our tests, so it is as sure as the calculated order and structure."}, "notes": ["The remaining notes are on the crystal's structure and ground state.", "r²SCAN puts the magnetic metals Cr, Fe and Co too low in energy beside many of their compounds, so one that has been made can seem unstable, most of all where that element is among its competing phases.", "r²SCAN+rVV10 can give a metal moments that are too large, or that the real one lacks, and can choose the wrong order."], "structure": {"cell": {"a": 5.756, "b": 5.877, "c": 9.847}, "sites": [["Ba", "4g", 0, 0.25, 0.2863], ["Co", "4a", 0.25, 0, 0], ["Ge", "4g", 0, 0.25, 0.8804]], "relaxed_in": "r²SCAN+rVV10", "starting_structure": "a calculated one from the Alexandria database"}, "values": {"is_altermagnet": false, "largest_spin_moment_within_a_sphere_μB": 1.44}, "ground_state": {"method": "r²SCAN+rVV10", "program": "dft", "energy_above_hull_meV_per_atom": 138, "magnetic_order": "antiferromagnetic"}, "notes_on_the_results": {"notes": ["In the calculated order, spins are parallel out to 2.88 Å, and opposed in all of the Co–Co pairs at 2.94 Å and in all at 4.11 Å. The real crystal's pattern can be another.", "It isn't an altermagnet, since a translation takes one spin's atoms to the other's, which makes the two spins' bands the same at every k-point. None of the orders that were searched is one.", "The remaining notes are on the crystal's structure and ground state.", "The crystal's relaxation began in space group Cmcm with 6 atoms in the primitive cell, and didn't keep that symmetry."]}}